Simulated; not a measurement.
{"property": "capture of carriers at a defect's level", "host": "monoclinic HfO₂", "formula": "HfO2", "space_group": "P2_1/c", "defect": "Mg on a site of Hf next to W on a site of Hf", "symbol": "Mg_Hf–W_Hf", "level": "(0/-1)", "series": ["Capture at the levels of Mg_Hf–W_Hf in monoclinic HfO₂", "Capture at the (0/-1) level of Mg_Hf in monoclinic HfO₂, alone and with a neighbouring defect", "Capture at the (0/-1) level of W_Hf in monoclinic HfO₂, alone and with a neighbouring defect"], "method": "Every value is calculated by DFT, and not measured, in our plane-wave PAW DFT code. Each is under its method's name: the screened hybrid HSE06; DD-r²SCAN, which is r²SCAN with a share of 1/ε∞ = 0.22 of unscreened exact exchange; the middle-range hybrid HISS; or plain r²SCAN, whose gap is too narrow. The cell has 144 sites, on r²SCAN's lattice, with one mean-value k-point and smooth cutoffs centred on 510 eV (HSE06 and HISS) and 540 eV (DD-r²SCAN and r²SCAN). Each charge's start came from a search of many sites, shapes and spins in r²SCAN and HSE06, on an earlier build. HSE06 relaxed those starts. To find two states that a downhill path joins, one charge's structure is then given the other charge and relaxed. Each method relaxed both states at those spins, and followed each along the line through the minima, with closed shells kept unpolarised. Lower electronic states were searched for at both minima's structures, and not at the other points. The points take a looser SCF tolerance than the default, which moved a test's energy by under 0.2 meV. Where the carrier leaves its orbital on the defect, the difference of the two curves is extended as a straight line. Levels have Kumagai and Oba's correction (Phys. Rev. B 89, 195205), and count from that method's own band edges. The ions beyond the cell are added, as a second vibration that a point charge displaces, to the relaxation energies, Huang–Rhys factors, light, barriers and cross-sections. Cross-sections follow Alkauskas, Yan and Van de Walle (Phys. Rev. B 90, 075202), on each method's anharmonic curves. All take HSE06's electron–phonon coupling with the bands within 26 meV of the edge, uncorrected for the cell's charge, and a point charge's Sommerfeld factor at HSE06's harmonic mean mass. That analysis is by our own code. There is no spin–orbit coupling, dispersion term, vibrational entropy or narrowing of the gap by vibrations.", "lab_check": {"result": "This kind missed most of the marks that were set before it was compared with measurements. Only its levels passed. The figures are HSE06's, mostly for Si, Ge and GaN, and no gate oxide or silicon nitride was checked.", "levels": "Passed in HSE06 and DD-r²SCAN, and missed in the other two. 55 of 57 were found, and missed by 0.13 eV on average (10% of the gap), and by up to 0.67. DD-r²SCAN's missed by 0.13, HISS's by 0.18 and r²SCAN's by 0.28. Differences within a host missed by 0.14 eV, which is 90% of their mean size, though those over 0.2 eV had the right sign in 93% of pairs. The only three in oxides (Ga₂O₃ and ZnO) were all about 0.4 eV too shallow (34 to 71% of their depth). HSE06's gaps of GaN and AlN are 8% too narrow, and the other hybrids' 5 to 16% too wide. Oxides' gaps may be further off.", "relaxation_energies": "Missed. 20 were too large by 0.17 eV on average (53% of the measured mean), as an offset and not a factor, and the other hybrids' were larger still. In GaN about 0.07 eV of that comes from how the measured ones are defined. Changes within a host were good to 28%, and those over 0.1 eV had the right sign in 96% of pairs. Ten phonon energies were 37% too low, largely as they leave out the ions beyond the cell.", "light": "Missed. All 16 energies were too low, by 0.45 eV on average (17%; DD-r²SCAN's missed by 12% and HISS's by 11%) and by up to 1.3 in ZnO, though changes over 0.2 eV within a host all had the right sign. Ten widths in GaN were within 11% on average, but their order was unreliable.", "cross_sections": "Missed badly. 30 of 44 got a value. The 16 that release under three times their relaxation energy were off by a median factor of 10, and by up to 10⁵. The other 14 were off by a median factor of about 6,000, and by up to 10¹⁰ or more, nearly all too low, as were all 7 at attractive centres.", "barriers": "Missed. The cross-sections' own had a value for only 11, which missed by 0.02 eV on average, or as much as their size. Of the 16 classical barriers on the curves, 8 were under 0.1 eV, and the rest were 0.12 to 2.3 eV. So a high barrier or a small cross-section here doesn't show that the real capture is slow."}, "known_error": "A random sample, of 69 levels of 25 defects, was repeated in HSE06 in a cell about twice as large, at one k-point. In gaps over 2 eV the levels moved by 0.3% of the gap on average, the relaxation energies by 1.5% of their mean and the barriers by 5% of theirs. In narrower gaps those were 1.3%, 7% and 27%, the last mostly in a few cases. Cross-sections typically moved under twofold, but at worst by over 10⁵ (in Ge). By the later, fuller set of those repeats, about one in nine distances between the minima, and one in seven Huang–Rhys factors, moved by 10% or more. Searching 26 crossings in all coordinates changed their barriers by about 20% of their mean, and lowered 5 by over 0.1 eV. In a small cell, VASP's HSE06 repeated 172 sums of the two relaxation energies to 0.3% of their mean in the wider gaps, and to 0.5% in the narrower. In one more it ended in another electronic state, and was 55% higher. A barrier that rests on an extended curve is rough. Searching 61 defects again, with three times the random moves, found a lower state at 7 of their 183 stable charges (4%).", "definitions": "Q is the mass-weighted distance along the straight line from the higher charge's minimum (x = 0) to the lower's (x = 1). A charge's relaxation energy is its energy at the other's structure above its own minimum. Its phonon energy is from the cell's curvature along Q about that minimum, and its Huang–Rhys factor counts the phonons in its relaxation. A barrier on the curves is the least classical energy at which the two states meet, with the carrier at its band's edge. Tunnelling or a crossing off the line can make a real activation energy far lower, and a repulsive centre's field adds to it. Marcus's is (released − λ)²/4λ, for the mean relaxation energy λ, where the two are within twofold. A capture is inverted if it releases more than the final charge's relaxation energy. Light's energies are vertical ones, between the level and that band's edge. They're given where they lie in the gap and both charges keep the carrier on the defect, and don't show that it glows. A width is at half height, for a Gaussian. It takes one vibration along the line for all those in the cell, and so is narrower than they would give wherever soft and stiff ones both take part. A cross-section is for direct capture by many phonons alone, into one final structure, and is the coefficient over √(3kT/m), with the density-of-states mass. It leaves out capture through excited or hydrogen-like states, other vibrations, Auger capture and light, so a real one can be far larger. The carrier is taken to be in its band, though many oxides trap holes by themselves. A host's atom between the sites, with an empty site beside it, has sometimes just swung aside by about 1 Å, with its bonds whole. A small v is a vacancy.", "notes_with_values_in_HSE06_unless_they_name_another_method": ["In this host HSE06 traps a hole with no defect, about 0.11 eV from its band's edge. So a defect binds one only by as much as its level is deeper than that."], "band_gap_eV": {"HSE06": 5.72, "DD-r²SCAN": 6.58, "HISS": 6.58, "r²SCAN": 4.59}, "level_above_valence_band_eV": {"HSE06": 3.31, "DD-r²SCAN": 3.63, "HISS": 3.66, "r²SCAN": 2.7}, "distance_between_the_minima_u½Å": {"HSE06": 1.65, "DD-r²SCAN": 1.69, "HISS": 1.65, "r²SCAN": 1.58}, "longest_move_of_an_atom_Å": {"HSE06": 0.13, "DD-r²SCAN": 0.14, "HISS": 0.13, "r²SCAN": 0.12}, "part_of_each_relaxation_energy_from_ions_beyond_the_cell_eV": 0.28, "states": [{"charge": 0, "net_spin_μB": 0, "structure_in_HSE06": "One Mg lies on a 7-fold site of Hf, with 7 O at 2.04 to 2.39 Å. One W lies on a 7-fold site of Hf, with 7 O at 1.80 to 2.22 Å. Those two atoms are 3.25 Å apart.", "relaxation_energy_eV": {"HSE06": 0.9, "DD-r²SCAN": 0.94, "HISS": 0.98, "r²SCAN": 0.83}, "phonon_energy_meV": {"HSE06": 44, "DD-r²SCAN": 45, "HISS": 47, "r²SCAN": 43}, "Huang_Rhys_factor": {"HSE06": 17.0, "DD-r²SCAN": 18.0, "HISS": 18.0, "r²SCAN": 16.0}}, {"charge": -1, "net_spin_μB": 1, "structure_in_HSE06": "One Mg lies on a 7-fold site of Hf, with 7 O at 2.04 to 2.46 Å. Those two atoms are 3.19 Å apart.", "relaxation_energy_eV": {"HSE06": 0.93, "DD-r²SCAN": 0.98, "HISS": 1.02, "r²SCAN": 0.86}, "phonon_energy_meV": {"HSE06": 45, "DD-r²SCAN": 45, "HISS": 47, "r²SCAN": 44}, "Huang_Rhys_factor": {"HSE06": 18.0, "DD-r²SCAN": 19.0, "HISS": 19.0, "r²SCAN": 17.0}}], "electron_capture": {"reaction": "Mg_Hf–W_Hf(0) + e⁻ → Mg_Hf–W_Hf(-1)", "centre": "neutral", "energy_released_eV": {"HSE06": 2.41, "DD-r²SCAN": 2.95, "HISS": 2.92, "r²SCAN": 1.89}, "barrier_rests_on_an_extended_curve_in": "DD-r²SCAN and r²SCAN", "Marcus's_barrier_eV": {"HSE06": 0.6, "DD-r²SCAN": 1.03, "HISS": 0.92, "r²SCAN": 0.32}, "emitted_light_eV": {"HSE06": 1.47, "DD-r²SCAN": 1.97, "HISS": 1.9, "r²SCAN": 1.03}, "its_width_at_0_K_eV": {"HSE06": 0.54, "DD-r²SCAN": 0.55, "HISS": 0.57, "r²SCAN": 0.52}, "absorbed_light_that_frees_the_carrier_eV": {"HSE06": 3.31, "DD-r²SCAN": 3.89, "HISS": 3.9, "r²SCAN": 2.72}, "direct_multiphonon_cross_section_at_300_K_cm²": {"HSE06": 1.3e-20, "DD-r²SCAN": 1e-23, "HISS": 6.7e-23, "r²SCAN": 2.1e-18}, "its_range_among_the_hybrids_in_decades": 3.1, "in_HSE06": {"coupling_eV_per_u½Å": 0.013, "coupling_taken_at": "Mg_Hf–W_Hf(-1)", "Sommerfeld_factor_at_300_K": 1.0, "coefficient_at_300_K_cm³_per_s": 1.2e-13, "cross_section_cm²": {"150 K": 3.9e-21, "450 K": 6.5e-20}, "its_activation_energy_near_300_K_eV": 0.08}}, "hole_capture": {"reaction": "Mg_Hf–W_Hf(-1) + h⁺ → Mg_Hf–W_Hf(0)", "centre": "attractive", "energy_released_eV": {"HSE06": 3.31, "DD-r²SCAN": 3.63, "HISS": 3.66, "r²SCAN": 2.7}, "Marcus's_barrier_eV": {"HSE06": 1.56, "DD-r²SCAN": 1.85, "HISS": 1.77, "r²SCAN": 1.02}, "emitted_light_eV": {"HSE06": 2.41, "DD-r²SCAN": 2.69, "HISS": 2.68, "r²SCAN": 1.87}, "its_width_at_0_K_eV": {"HSE06": 0.52, "DD-r²SCAN": 0.53, "HISS": 0.55, "r²SCAN": 0.5}, "absorbed_light_that_frees_the_carrier_eV": {"HSE06": 4.25, "DD-r²SCAN": 4.61, "HISS": 4.68, "r²SCAN": 3.56}, "doubts_on_the_cross_section": "In HSE06 the capture releases over three times its relaxation energy, where one vibration gives far too little, and other routes usually take over. The coupling along the line is very weak, as it is where symmetry forbids it, so other vibrations, or a band just past the edge, may carry the capture. An attractive centre often captures much faster through its hydrogen-like states.", "direct_multiphonon_cross_section_at_300_K_cm²": {"HSE06": "under 1e-24", "DD-r²SCAN": "under 1e-24", "HISS": "under 1e-24", "r²SCAN": "under 1e-24"}, "in_HSE06": {"coupling_eV_per_u½Å": 0.0001, "coupling_taken_at": "Mg_Hf–W_Hf(0)", "Sommerfeld_factor_at_300_K": 15.0}}, "agreement_between_methods": {"the_level_lies": {"in the gap's upper half": "HSE06, DD-r²SCAN, HISS and r²SCAN"}, "the_lower_barrier_on_the_curves_is": {"the electron's": "HSE06, DD-r²SCAN, HISS and r²SCAN"}, "the_electron's_capture_is": {"inverted": "HSE06, DD-r²SCAN, HISS and r²SCAN"}, "the_hole's_capture_is": {"inverted": "HSE06, DD-r²SCAN, HISS and r²SCAN"}, "range_of_λ_among_the_hybrids_as_percent_of_its_mean": 8}, "atoms_in_HSE06": {"orbital_that_takes_the_carrier": "By Löwdin's projections at x = 0.5 and one k-point, which can make like atoms differ, it has 68% on W1 (mostly d) and 6% on O1 (mostly p), and 1% on the half of the atoms that is furthest from the defect.", "bonds_and_near_distances_that_change_most_Å_from_0_to_-1": ["Hf3–O5 2.388 → 2.247", "O5–W1 2.048 → 2.167", "Hf2–O1 2.178 → 2.092", "Mg1–O1 2.387 → 2.304", "O12–Mg1 2.381 → 2.459", "Hf1–O2 2.236 → 2.169"], "columns": "atom | place at x = 0, in Å from the defect's middle | move to x = 1, in Å | moments at x = 0 and 1, in μB | Bader charges likewise", "nearest_atoms": ["Mg1 | -1.18 0.21 -1.10 | 0.03 -0.01 0.06 | 0.00 0.00 | 1.77 1.77", "W1 | 1.18 -0.21 1.10 | 0.01 0.01 -0.02 | 0.00 0.76 | 3.21 2.86", "O1 | -0.25 0.87 1.00 | -0.01 0.07 -0.05 | 0.00 0.03 | -1.16 -1.25", "O2 | 0.13 -1.59 1.77 | 0.00 -0.05 0.03 | 0.00 0.03 | -1.23 -1.28", "O3 | 0.60 -0.76 -0.64 | -0.05 -0.08 -0.02 | 0.00 0.03 | -1.27 -1.31", "O4 | -0.06 1.78 -1.77 | 0.00 -0.01 -0.01 | 0.00 0.00 | -1.40 -1.39", "O5 | 1.90 1.19 2.42 | -0.02 0.09 0.09 | 0.00 0.03 | -1.34 -1.37", "O6 | 2.77 -1.23 0.23 | 0.02 -0.02 -0.04 | 0.00 0.01 | -1.35 -1.37", "O7 | -1.87 -1.22 -2.51 | -0.01 0.00 0.00 | 0.00 0.00 | -1.44 -1.44", "O8 | -2.68 1.38 -0.02 | -0.03 0.00 -0.01 | 0.00 0.00 | -1.45 -1.45", "O9 | 2.32 -1.18 2.70 | 0.03 0.01 0.00 | 0.00 0.01 | -1.35 -1.37", "O10 | 2.30 1.32 -0.07 | 0.01 0.01 0.00 | 0.00 0.01 | -1.38 -1.38", "O11 | -2.29 -1.33 0.15 | -0.02 0.00 0.01 | 0.00 0.00 | -1.41 -1.42", "O12 | -2.42 1.37 -2.77 | -0.01 0.01 -0.01 | 0.00 0.00 | -1.41 -1.41", "Hf1 | 0.84 -2.35 3.76 | -0.01 0.02 -0.02 | 0.00 0.01 | 2.77 2.77", "Hf2 | -1.66 2.43 1.55 | 0.04 -0.03 -0.01 | 0.00 0.01 | 2.78 2.77", "Hf3 | 0.80 2.86 3.72 | 0.02 -0.01 0.00 | 0.00 0.01 | 2.76 2.77"]}, "curves_in_HSE06": {"columns": "x | Q in u½Å | the cell's energy in eV above its own minimum, of Mg_Hf–W_Hf(0) | of Mg_Hf–W_Hf(-1). Brackets mark a point that the curve leaves out, as one charge's electrons are changing their state there or before it, and a dash one that wasn't obtained.", "points": ["-1.95 | -3.22 | 2.612 | –", "-1.45 | -2.39 | 1.410 | (3.830)", "-0.96 | -1.59 | 0.607 | 2.499", "-0.47 | -0.78 | 0.144 | 1.410", "0.00 | 0.00 | 0.000 | 0.650", "0.25 | 0.41 | 0.039 | 0.366", "0.50 | 0.82 | 0.156 | 0.163", "0.75 | 1.24 | 0.350 | 0.041", "1.00 | 1.65 | 0.618 | 0.000", "1.47 | 2.42 | 1.316 | 0.140", "1.96 | 3.24 | 2.342 | 0.602", "2.46 | 4.06 | 3.678 | 1.404", "2.98 | 4.92 | 5.389 | 2.607"]}, "host_crystal": {"primitive_cell_Å": ["5.1136 0.0000 -0.0068", "0.0000 5.1816 0.0000", "-0.8647 0.0000 5.2237"], "supercell_matrix": [[-1, 2, -1], [1, 2, 1], [2, -1, -1]], "nearest_image_Å": 12.4, "means_over_directions_in_r²SCAN": {"optical_permittivity": 4.55, "static_permittivity": 17.6, "mean_longitudinal_optical_phonon_meV": 83}, "masses_of_one_band_and_valley_in_HSE06": {"electron": {"density_of_states": 1.6, "harmonic_mean": 1.3}, "hole": {"density_of_states": 3.1, "harmonic_mean": 2.7}}}, "run_times": ["HSE06 relaxation and search for lower electronic states in our DFT code, 3 runs (144 atoms): 29 to 44 s each on one H100.", "HSE06 in our DFT code: both charges' relaxations, the points of both curves, and the searches for lower electronic states (144 atoms): 317 s on one H100.", "HSE06 relaxation of the perfect supercell, and band edges in the primitive cell, in our DFT code (144 atoms): 19 s on one H200.", "HSE06 electron–phonon couplings with the band edges in our DFT code (144 atoms): 181 s on one H100.", "DD-r²SCAN in our DFT code: both charges' relaxations, the points of both curves, and the searches for lower electronic states (144 atoms): 364 s on one H100.", "DD-r²SCAN relaxation of the perfect supercell, and band edges in the primitive cell, in our DFT code (144 atoms): 17 s on one H200.", "HISS in our DFT code: both charges' relaxations, the points of both curves, and the searches for lower electronic states (144 atoms): 429 s on one H100.", "HISS relaxation of the perfect supercell, and band edges in the primitive cell, in our DFT code (144 atoms): 49 s on one H200.", "r²SCAN in our DFT code: both charges' relaxations, the points of both curves, and the searches for lower electronic states (144 atoms): 1,097 s on 32 vCPUs (Intel Xeon 6975P-C).", "r²SCAN relaxation of the perfect supercell, and band edges in the primitive cell, in our DFT code (144 atoms): 20 s on 32 vCPUs (AMD EPYC)."]}